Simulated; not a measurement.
{"formula": "RbLiCrO4", "space_group": "P31c", "property": "a calculation that gave no result", "of": {"calculation": "a switching path"}, "method": {"name": "a switching path, for the crystal as relaxed in r²SCAN", "program": "The DFT code for the ground state"}, "notes": ["The remaining notes are on the crystal's structure and ground state.", "In a chromate or an alkali metal's vanadate, the gap in r²SCAN can be too wide, as four were by 15 to 23% in our tests."], "structure": {"cell": {"a": 5.365, "c": 9.187}, "sites": [["Rb", "2a", 0, 0, 0], ["Li", "2b", "1/3", "2/3", 0.1849], ["Cr", "2b", "1/3", "2/3", 0.7966], ["O", "2b", "1/3", "2/3", 0.9753], ["O", "6c", 0.0371, 0.3841, 0.7397]], "relaxed_in": "r²SCAN", "starting_structure": "a calculated one from the Materials Project"}, "ground_state": {"method": "r²SCAN", "program": "dft", "energy_above_hull_meV_per_atom": 0, "magnetic_order": "none"}, "notes_on_the_results": {"notes": ["The polarisation would be the change from a reference, a non-polar structure halfway to the reversed crystal, and each one that DFT was given couldn't be relaxed, or changed too far as it relaxed. The search found only far references, which take a large shear, or a shift of over 1.2 Å for some atom or 0.56 Å as a root mean square. A real crystal may well not switch by so long a route. Of four far references that were found, DFT was given only the nearest two."]}, "run_times": {"this_calculation": ["The learned potential PET-OMat, screening of polarisation-switching paths (14 atoms, 4 paths): 26 s on 4 vCPUs (Intel Xeon).", "r²SCAN relaxation, 4 runs (14 atoms): from 12 s (240 k-points, 4 steps) to 16 s (225 k-points, 7 steps) on 16 vCPUs (AMD EPYC), summing to 59 s.", "r²SCAN single point, 2 runs (14 atoms, 480 k-points): 11 to 15 s each on 16 vCPUs (AMD EPYC).", "Together these used 24 vCPU-minutes."]}}